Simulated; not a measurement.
{"formula": "Nb12IrGa3", "space_group": "Pmmm", "property": "electric field gradients and quadrupole couplings", "method": {"name": "r²SCAN", "program": "dft", "known_error": "These runs use's own PAW data, which differ from the ground state's."}, "notes": ["The gradients are for atoms at rest. Vzz is the tensor's principal value of largest size. A coupling is the size of eQVzz/h, for the isotope's tabulated quadrupole moment Q (Stone, IAEA, INDC(NDS)-0833, 2021). A site's number counts its element's sites in the structure's order.", "Spin–orbit coupling is left out, which can move the gradients at and beside Ir. In our tests it moved some heavy elements' by next to nothing, and Bi's in Bi₂Se₃ by over half."], "caution": "Some of these results are doubtful; see the notes after them.", "values": {"sites": {"Nb1": {"Vzz_1e21_V_per_m2": -8.46, "asymmetry": 0.64, "isotope": "93Nb", "quadrupole_coupling_size_MHz": 65.5, "highest_NQR_line_MHz": 10.5}, "Nb2": {"Vzz_1e21_V_per_m2": 14.9, "asymmetry": 0.13, "isotope": "93Nb", "quadrupole_coupling_size_MHz": 115, "highest_NQR_line_MHz": 19.2}, "Nb3": {"Vzz_1e21_V_per_m2": 12.9, "asymmetry": 0.55, "isotope": "93Nb", "quadrupole_coupling_size_MHz": 99.9, "highest_NQR_line_MHz": 16.2}, "Nb4": {"Vzz_1e21_V_per_m2": 6.31, "asymmetry": 0.28, "isotope": "93Nb", "quadrupole_coupling_size_MHz": 48.8, "highest_NQR_line_MHz": 8.08}, "Nb5": {"Vzz_1e21_V_per_m2": 11.2, "asymmetry": 0.28, "isotope": "93Nb", "quadrupole_coupling_size_MHz": 87.0, "highest_NQR_line_MHz": 14.4}, "Ir": {"Vzz_1e21_V_per_m2": 0.93, "asymmetry": 0.83, "Vzz_axis": "along c", "isotope": "191Ir", "quadrupole_coupling_size_MHz": 18.4, "highest_NQR_line_MHz": 10.2}, "Ga1": {"Vzz_1e21_V_per_m2": 0.16, "asymmetry": 0.82, "isotope": "69Ga", "quadrupole_coupling_size_MHz": 0.68, "highest_NQR_line_MHz": 0.376}, "Ga2": {"Vzz_1e21_V_per_m2": 0.26, "asymmetry": 0.12, "isotope": "69Ga", "quadrupole_coupling_size_MHz": 1.08, "highest_NQR_line_MHz": 0.539}}}, "structure": {"cell": {"a": 5.154, "b": 5.143, "c": 10.349}, "sites": [["Nb", "2m", 0, 0.254, 0], ["Nb", "2n", 0, 0.2475, 0.5], ["Nb", "2s", 0.5, 0, 0.1189], ["Nb", "2s", 0.5, 0, 0.3705], ["Nb", "4x", 0.2537, 0.5, 0.248], ["Ir", "1f", 0.5, 0.5, 0], ["Ga", "1h", 0.5, 0.5, 0.5], ["Ga", "2q", 0, 0, 0.2522]], "relaxed_in": "r²SCAN", "starting_structure": "a calculated one from the Alexandria database"}, "ground_state": {"method": "r²SCAN", "program": "dft", "energy_above_hull_meV_per_atom": 17, "magnetic_order": "none"}, "notes_on_the_results": {"notes": ["At Ir, a coarser mesh of k-points changes the gradient by 15%.", "By Löwdin's projections in the DFT code, Ir's d orbitals hold 7.77 electrons, and dxy + dx²−y² − (dxz + dyz)/2 − dz² is −0.01, with z along the axis of Vzz. These counts move charge from anions to cations, so they compare only between sites with like neighbours, and to about 0.03 electron. A positive imbalance makes Vzz more positive, but uneven p orbitals, which aren't counted, often outweigh it.", "The gradient at Ir is less sure than the known error says.", "At Nb1, Nb2, Nb3, Nb4, Nb5, Ga1 and Ga2, a coarser mesh of k-points may change the gradient by up to a quarter, or by 0.04 × 10²¹ V/m² where it is small.", "Where the asymmetry is near 1, Vzz's sign and axis say little."]}, "run_times": {"this_property": ["r²SCAN single point with electric field gradients (16 atoms, 648 k-points): 82 s on 4 vCPUs (Intel Xeon).", "r²SCAN single point with electric field gradients on a coarser k-mesh as a check (16 atoms, 320 k-points): 62 s on 4 vCPUs (Intel Xeon).", "r²SCAN single point (16 atoms, 320 k-points): 18 s on 16 vCPUs (AMD EPYC).", "Together these used 14 vCPU-minutes."]}}